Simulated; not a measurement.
{"formula": "La2MgMnSe5", "space_group": "Cmc2_1", "property": "effective masses", "method": {"name": "r²SCAN without spin–orbit coupling or phonons, as the bare bands' conductivity masses, averaged over each edge's carriers at 300 K", "program": "The DFT code and BoltzTraP2 26.3.1", "known_error": "We have no test on magnets, whose masses depend strongly on the functional."}, "notes": ["A carrier's mass is the harmonic mean over directions.", "The distance to the next band is the least at one k-point, among the states within 0.1 eV of the edge.", "The masses are averaged over magnetic domains.", "The moments are held in their order, which a real crystal may have lost at 300 K. Another order, even of nearly the same energy, can halve or double a heavy mass.", "The remaining notes are on the crystal's structure and ground state.", "r²SCAN can choose the wrong magnetic order, or give one to a crystal that really has none."], "caution": "The crystal's structure or ground state is in some doubt; see the notes after the results.", "structure": {"cell": {"a": 4.171, "b": 17.498, "c": 12.23}, "sites": [["La", "4a", 0, 0.114, 0], ["La", "4a", 0, 0.1315, 0.3841], ["Mg", "4a", 0, 0.2053, 0.6736], ["Mn", "4a", 0, 0.4407, 0.2314], ["Se", "4a", 0, 0.0496, 0.6261], ["Se", "4a", 0, 0.2877, 0.0246], ["Se", "4a", 0, 0.3101, 0.3299], ["Se", "4a", 0, 0.3564, 0.6869], ["Se", "4a", 0, 0.4969, 0.9128]], "relaxed_in": "r²SCAN", "starting_structure": "a calculated one from the Alexandria database"}, "values": {"electron_mass_mₑ": 0.69, "electron_masses_by_direction_mₑ": {"along a": 0.5, "along c": 0.56, "along b": 1.7}, "electron_density_of_states_mass_mₑ": 0.77, "effective_density_of_conduction_states_at_300_K_per_cm3": 1.7e+19, "distance_to_the_next_conduction_band_of_its_spin_eV": 0.44, "hole_mass_mₑ": 1.9, "hole_masses_by_direction_mₑ": {"along b": 1.2, "along c": 2.5, "along a": 3.4}, "hole_density_of_states_mass_mₑ": 1.7, "effective_density_of_valence_states_at_300_K_per_cm3": 5.3e+19, "distance_to_the_next_valence_band_of_its_spin_eV": 0.07}, "ground_state": {"method": "r²SCAN", "program": "dft", "energy_above_hull_meV_per_atom": 20, "magnetic_order": "antiferromagnetic"}, "notes_on_the_results": {"notes": ["The magnetic cell is twice as large as the crystal's primitive cell. That folds the bands, so the next band can be the same one, brought from another wavevector.", "The remaining notes are on the crystal's structure and ground state.", "Without a U, the gap in r²SCAN of a compound with moments on an open d shell can be several times too narrow."]}, "run_times": {"this_property": ["r²SCAN single point with band energies, 8 runs (36 atoms, 48 k-points, spin-polarised): from 3.4 min (bands at 5 k-points) to 32 min (bands at 253 k-points) on 16 vCPUs, summing to 2.3 h.", "BoltzTraP2, band interpolation and Boltzmann transport (36 atoms, 16 bands, 398 irreducible k-points): 10 s on 4 vCPUs (AMD EPYC).", "Together these used 37 vCPU-hours."]}}